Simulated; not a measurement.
{"material": "MgRh on c-BN(001)", "family": "contacts to nitride semiconductors", "design": {"semiconductor": "c-BN", "face": "(001)", "contact": "MgRh"}, "name": "MgRh on c-BN(001)", "semiconductor": "c-BN", "semiconductor_face": "(001)", "contact": "MgRh", "contact_structure": "relaxed from COD 1539836", "contact_space_group": "Pm-3m", "spin": "none, so any magnetic order is left out", "terminating_element": null, "segregated_element": null, "method": "Periodic cells of alternating semiconductor and contact, each with two interfaces and its own orientation of the contact, which takes the strain. The learned potential PET-MAD chose each cell's endings and arrangement. Our DFT code then relaxed all but the semiconductor's middle in r²SCAN (PAW, 480 eV). A barrier joins r²SCAN's Fermi level to the bulk's HSE06 band edges through the electrostatic potential in that middle, with spin–orbit coupling in the valence edge. It and the interface energy are means of the cell's two interfaces. The interface energy is against the bulk semiconductor and the strained contact, whose strain energy is the learned potential's, at the chemical potentials given, which are in the middle of any range that is left free, and against the pure element for any added atoms. That with no reservoir has each cell at the potentials that favour it least, of those that the two crystals allow. A relaxation has settled once its forces are under 0.12 eV/Å and the next step promises under 0.03 eV, or once they are under 0.35 eV/Å and two steps have gained under 0.03 eV.", "check_against_measurements": {"summary": "This method failed its comparison with measurements on such contacts. Against published electron barriers of 13 contacts on GaN and AlN, it was 1.16 eV off (root mean square), though studies of n-type and p-type layers differ by more than that among themselves. Within one study, the difference between two contacts was 1.00 eV off, which is worse than the 0.42 eV of predicting none. AlGaN₂, BN, most compounds and interface energies are unchecked. That comparison came before the search was made to favour stoichiometric faces, and a rerun of most of its cases was still worse than predicting none. The calculated gaps of GaN and AlN are 3.15 and 5.61 eV, against a measured 3.43 (Liu et al., MRS Proceedings) and 6.02 (Physical Review B 82, 075208, 2010). So these values are this method's, and aren't known to be a real contact's.", "properties": {}}, "notes": ["every interface is clean and at 0 K; the search lets the outer 3 to 4 Å of each crystal mix, which for a reactive metal can take up most or all of the contact, as that may be only 11 Å thick", "the search is short and can miss the lowest arrangement, and the barriers have no image lowering or band bending", "the k-mesh is shifted to leave out the zone's centre, so states at a band's very edge aren't sampled; a negative barrier means that the Fermi level lies in the band, and its size is rough", "VASP supplied the band edges' small steps from the k-mesh to the true extrema, and the spin–orbit shift", "in choosing the cells, any more or less N than a stoichiometric face has was priced at whichever end of the semiconductor's range of chemical potentials favours it least"], "electron_barrier_eV": 3.72, "hole_barrier_eV": 2.06, "hse06_band_gap_eV": 5.78, "interface_energy_J_per_m2": 4.15, "interface_energy_with_no_reservoir_J_per_m2": 4.29, "values_are": "means over the cells", "cells_without_a_result": 0, "barrier_standard_error_eV": 0.53, "barrier_standard_error_is": "from the difference between a cell's two interfaces", "chemical_potentials_against_the_elements_eV": {"B": -1.32, "N": -1.32, "Mg": -0.47, "Rh": -0.47}, "cells": [{"contact_face": "(110)", "contact_strains_percent": [3.6, -6.7], "area_angstrom2": 52.2, "formula": "B72Mg24N72Rh23", "electron_barrier_eV": 4.23, "hole_barrier_eV": 1.56, "interface_energy_J_per_m2": 3.91, "k_mesh": [6, 4, 1], "largest_force_eV_per_angstrom": 0.349, "relaxation_settled": true, "thickest_mixed_layer_angstrom": 0.0, "contact_atoms": 47, "contact_atoms_over_3.6_angstrom_from_the_semiconductors": 32, "structure_from_the_learned_potential": {"lattice_angstrom": [[-5.11, 0.0, 0.0], [-2.555, -10.22, 0.0], [1.27, -1.399, 30.039]], "species": ["Mg", "Rh", "Mg", "Mg", "Mg", "Rh", "Rh", "Rh", "Rh", "Rh", "Rh", "Mg", "Mg", "Mg", "Mg", "B", "B", "B", "B", "N", "N", "N", "N", "N", "N", "N", "N", "B", "B", "B", "B", "B", "B", "B", "B", "N", "N", "N", "N", "N", "N", "N", "N", "B", "B", "B", "B", "B", "B", "B", "B", "N", "N", "N", "N", "N", "N", "N", "N", "B", "B", "B", "B", "B", "B", "B", "B", "N", "N", "N", "N", "N", "N", "N", "N", "B", "B", "B", "B", "B", "B", "B", "B", "N", "N", "N", "N", "N", "N", "N", "N", "B", "B", "B", "B", "B", "B", "B", "B", "N", "N", "N", "N", "N", "N", "N", "N", "B", "B", "B", "B", "B", "B", "B", "B", "N", "N", "N", "N", "N", "N", "N", "N", "B", "B", "B", "B", "B", "B", "B", "B", "N", "N", "N", "N", "N", "N", "N", "N", "B", "B", "B", "B", "B", "B", "B", "B", "N", "N", "N", "N", "N", "N", "N", "N", "B", "B", "B", "B", "Mg", "Mg", "Mg", "Rh", "Mg", "Rh", "Rh", "Rh", "Rh", "Rh", "Mg", "Mg", "Rh", "Rh", "Mg", "Mg", "Mg", "Mg", "Mg", "Mg", "Rh", "Rh", "Rh", "Rh", "Mg", "Mg", "Mg", "Mg", "Rh", "Rh", "Rh", "Rh"], "cartesian_positions_angstrom": [[-1.274, -4.953, -12.946], [-5.08, -10.192, -12.775], [-2.522, -10.162, -12.777], [-4.829, -7.419, -12.636], [-2.927, -2.532, -12.494], [-0.362, -2.536, -12.302], [-2.262, -7.398, -12.357], [-3.824, -5.0, -12.3], [-3.805, -8.987, -10.846], [-6.392, -5.122, -10.541], [-3.809, -0.664, -10.596], [-6.345, -8.405, -10.017], [-1.263, -1.34, -9.83], [-3.931, -3.704, -9.797], [-3.779, -6.436, -9.773], [-1.279, -3.919, -8.864], [-3.833, -8.973, -8.849], [-6.391, -6.27, -8.837], [-3.835, -1.32, -8.761], [-1.284, -2.664, -8.149], [-6.388, -7.532, -8.139], [-3.836, -0.037, -8.124], [-3.834, -10.212, -8.11], [-3.835, -5.116, -8.099], [-3.836, -7.739, -8.088], [-3.841, -2.537, -8.051], [-1.283, -5.094, -7.974], [-2.566, -10.218, -7.251], [-5.102, -10.215, -7.254], [-2.565, -7.649, -7.233], [-5.105, -7.644, -7.233], [-5.116, -2.58, -7.21], [-2.56, -2.583, -7.219], [-2.642, -5.107, -7.198], [-5.026, -5.103, -7.196], [-2.538, -8.94, -6.323], [-5.132, -8.937, -6.327], [-5.128, -1.282, -6.318], [-2.539, -1.284, -6.327], [-2.578, -6.395, -6.291], [-2.573, -3.826, -6.287], [-5.1, -6.392, -6.29], [-5.104, -3.823, -6.277], [-6.39, -8.944, -5.419], [-3.83, -1.278, -5.426], [-3.836, -8.939, -5.426], [-6.394, -6.391, -5.409], [-1.286, -3.83, -5.404], [-1.28, -1.275, -5.417], [-3.837, -6.397, -5.392], [-3.832, -3.826, -5.387], [-3.832, -0.002, -4.518], [-3.831, -10.217, -4.519], [-6.394, -7.672, -4.508], [-1.284, -5.11, -4.507], [-3.833, -2.546, -4.504], [-1.276, -2.548, -4.503], [-3.839, -7.673, -4.502], [-3.834, -5.114, -4.493], [-5.108, -10.219, -3.618], [-5.118, -7.669, -3.609], [-5.114, -5.11, -3.607], [-2.554, -10.22, -3.618], [-2.558, -7.668, -3.609], [-2.557, -5.11, -3.604], [-2.553, -2.551, -3.609], [-5.109, -2.55, -3.608], [-5.11, -8.942, -2.71], [-5.11, -6.387, -2.71], [-5.11, -3.832, -2.71], [-2.555, -8.942, -2.71], [-2.555, -6.387, -2.71], [-2.555, -3.832, -2.71], [-2.555, -1.278, -2.71], [-5.11, -1.278, -2.71], [-1.278, -1.278, -1.807], [-3.832, -8.942, -1.807], [-3.832, -6.387, -1.807], [-3.832, -1.278, -1.807], [-6.387, -8.942, -1.807], [-6.387, -6.387, -1.807], [-1.278, -3.832, -1.807], [-3.832, -3.832, -1.807], [-1.278, 0.0, -0.903], [-3.832, -7.665, -0.903], [-3.832, -5.11, -0.903], [-3.832, 0.0, -0.903], [-6.387, -7.665, -0.903], [-6.387, -5.11, -0.903], [-1.278, -2.555, -0.903], [-3.832, -2.555, -0.903], [-5.11, -2.555, 0.0], [0.0, 0.0, 0.0], [-2.555, -7.665, 0.0], [-2.555, -2.555, 0.0], [-2.555, 0.0, 0.0], [-5.11, -7.665, 0.0], [-5.11, -5.11, 0.0], [-2.555, -5.11, 0.0], [-5.11, -1.278, 0.903], [-2.555, -8.942, 0.903], [-2.555, -6.387, 0.903], [-2.555, -1.278, 0.903], [-5.11, -8.942, 0.903], [-5.11, -6.387, 0.903], [-5.11, -3.832, 0.903], [-2.555, -3.832, 0.903], [-3.832, -3.832, 1.807], [-3.832, -1.278, 1.807], [-6.387, -8.942, 1.807], [-1.278, -3.832, 1.807], [-1.278, -1.278, 1.807], [-3.832, -8.942, 1.807], [-3.832, -6.387, 1.807], [-6.387, -6.387, 1.807], [-3.832, -2.555, 2.71], [-3.832, 0.0, 2.71], [-6.387, -7.665, 2.71], [-1.278, -2.555, 2.71], [-1.278, 0.0, 2.71], [-3.832, -7.665, 2.71], [-3.832, -5.11, 2.71], [-6.387, -5.11, 2.71], [-2.557, -5.101, 3.618], [-2.556, -2.552, 3.613], [-2.555, -0.015, 3.614], [-5.109, -5.111, 3.612], [-5.108, -2.545, 3.614], [0.002, 0.008, 3.613], [-2.551, -7.665, 3.619], [-5.109, -7.663, 3.612], [-5.104, -8.947, 4.49], [-5.114, -3.83, 4.495], [-5.111, -6.388, 4.505], [-2.563, -1.293, 4.519], [-5.101, -1.258, 4.507], [-2.547, -8.94, 4.522], [-2.558, -6.383, 4.516], [-2.561, -3.826, 4.523], [-3.824, -8.931, 5.409], [-1.283, -3.846, 5.412], [-1.272, -1.278, 5.416], [-6.386, -6.389, 5.419], [-3.835, -6.387, 5.423], [-6.375, -8.933, 5.426], [-3.841, -3.841, 5.43], [-3.836, -1.278, 5.461], [-1.307, -0.003, 6.278], [-1.244, -2.553, 6.278], [-6.354, -7.663, 6.316], [-3.857, -5.111, 6.321], [-6.346, -5.107, 6.326], [-3.864, -7.672, 6.329], [-6.329, -10.216, 6.335], [-3.885, -2.558, 6.34], [-5.06, -10.131, 7.066], [-5.157, -2.642, 7.066], [-5.094, -5.137, 7.132], [-5.12, -7.638, 7.131], [-2.547, -6.387, 7.577], [-2.635, -9.158, 7.64], [-2.471, -3.617, 7.644], [-1.277, -1.278, 8.578], [-3.832, -1.277, 8.624], [-4.942, -3.752, 8.804], [-5.28, -9.025, 8.807], [-5.104, -6.39, 8.857], [-7.339, -10.095, 10.625], [-2.886, -2.677, 10.624], [-6.685, -7.582, 10.738], [-3.552, -5.19, 10.742], [-6.149, -4.985, 10.802], [-4.088, -7.792, 10.82], [-2.209, -0.162, 10.94], [-5.461, -2.392, 10.938], [-1.971, -3.808, 12.983], [-3.837, -1.274, 12.997], [-3.141, -8.978, 13.0], [-5.129, -6.376, 12.951], [-4.502, -3.847, 12.963], [-1.28, -1.282, 13.113], [-5.721, -8.924, 12.968], [-2.571, -6.384, 12.983], [-5.278, -2.648, 15.214], [-4.927, -10.151, 15.218], [-6.777, -7.668, 15.244], [-3.474, -5.084, 15.265], [-2.735, -2.583, 15.209], [-7.467, -10.2, 15.246], [-4.198, -7.652, 15.113], [-6.065, -5.1, 15.136]]}, "structure_relaxed_in_r2scan": {"lattice_angstrom": [[-5.11, 0.0, 0.0], [-2.555, -10.22, 0.0], [1.277, -1.391, 30.029]], "species": ["Mg", "Rh", "Mg", "Mg", "Mg", "Rh", "Rh", "Rh", "Rh", "Rh", "Rh", "Mg", "Mg", "Mg", "Mg", "B", "B", "B", "B", "N", "N", "N", "N", "N", "N", "N", "N", "B", "B", "B", "B", "B", "B", "B", "B", "N", "N", "N", "N", "N", "N", "N", "N", "B", "B", "B", "B", "B", "B", "B", "B", "N", "N", "N", "N", "N", "N", "N", "N", "B", "B", "B", "B", "B", "B", "B", "B", "N", "N", "N", "N", "N", "N", "N", "N", "B", "B", "B", "B", "B", "B", "B", "B", "N", "N", "N", "N", "N", "N", "N", "N", "B", "B", "B", "B", "B", "B", "B", "B", "N", "N", "N", "N", "N", "N", "N", "N", "B", "B", "B", "B", "B", "B", "B", "B", "N", "N", "N", "N", "N", "N", "N", "N", "B", "B", "B", "B", "B", "B", "B", "B", "N", "N", "N", "N", "N", "N", "N", "N", "B", "B", "B", "B", "B", "B", "B", "B", "N", "N", "N", "N", "N", "N", "N", "N", "B", "B", "B", "B", "Mg", "Mg", "Mg", "Rh", "Mg", "Rh", "Rh", "Rh", "Rh", "Rh", "Mg", "Mg", "Rh", "Rh", "Mg", "Mg", "Mg", "Mg", "Mg", "Mg", "Rh", "Rh", "Rh", "Rh", "Mg", "Mg", "Mg", "Mg", "Rh", "Rh", "Rh", "Rh"], "cartesian_positions_angstrom": [[-1.289, -4.949, -12.942], [-5.072, -10.24, -12.811], [-2.514, -10.148, -12.759], [-4.898, -7.446, -12.66], [-2.919, -2.556, -12.546], [-0.34, -2.556, -12.278], [-2.345, -7.352, -12.328], [-3.846, -5.016, -12.317], [-3.866, -8.97, -10.857], [-6.374, -5.127, -10.505], [-3.731, -0.68, -10.607], [-6.404, -8.459, -9.992], [-1.214, -1.304, -9.813], [-3.921, -3.682, -9.842], [-3.791, -6.418, -9.807], [-1.271, -3.906, -8.867], [-3.845, -8.959, -8.866], [-6.384, -6.29, -8.84], [-3.814, -1.327, -8.778], [-1.275, -2.665, -8.171], [-6.385, -7.538, -8.155], [-3.828, -0.042, -8.162], [-3.828, -10.201, -8.131], [-3.829, -5.112, -8.127], [-3.833, -7.728, -8.12], [-3.828, -2.542, -8.081], [-1.28, -5.097, -8.011], [-2.564, -10.215, -7.26], [-5.091, -10.218, -7.258], [-2.566, -7.648, -7.237], [-5.1, -7.646, -7.236], [-5.105, -2.582, -7.218], [-2.552, -2.579, -7.22], [-2.643, -5.101, -7.204], [-5.017, -5.109, -7.209], [-2.534, -8.935, -6.334], [-5.118, -8.938, -6.336], [-5.12, -1.283, -6.339], [-2.534, -1.283, -6.331], [-2.572, -6.39, -6.307], [-2.561, -3.825, -6.296], [-5.091, -6.392, -6.302], [-5.093, -3.833, -6.299], [-6.382, -8.943, -5.426], [-3.83, -1.274, -5.436], [-3.828, -8.941, -5.426], [-6.387, -6.39, -5.417], [-1.272, -3.838, -5.41], [-1.269, -1.276, -5.425], [-3.83, -6.391, -5.395], [-3.827, -3.827, -5.393], [-3.83, -0.004, -4.529], [-3.831, -10.219, -4.528], [-6.383, -7.668, -4.516], [-1.28, -5.115, -4.508], [-3.829, -2.541, -4.519], [-1.273, -2.554, -4.519], [-3.829, -7.671, -4.513], [-3.828, -5.111, -4.499], [-5.109, -10.218, -3.621], [-5.109, -7.668, -3.611], [-5.108, -5.11, -3.608], [-2.553, -10.22, -3.622], [-2.549, -7.667, -3.612], [-2.556, -5.111, -3.603], [-2.548, -2.552, -3.614], [-5.109, -2.551, -3.614], [-5.11, -8.942, -2.71], [-5.11, -6.387, -2.71], [-5.11, -3.832, -2.71], [-2.555, -8.942, -2.71], [-2.555, -6.387, -2.71], [-2.555, -3.832, -2.71], [-2.555, -1.278, -2.71], [-5.11, -1.278, -2.71], [-1.278, -1.278, -1.807], [-3.832, -8.942, -1.807], [-3.832, -6.387, -1.807], [-3.832, -1.278, -1.807], [-6.387, -8.942, -1.807], [-6.387, -6.387, -1.807], [-1.278, -3.832, -1.807], [-3.832, -3.832, -1.807], [-1.278, 0.0, -0.903], [-3.832, -7.665, -0.903], [-3.832, -5.11, -0.903], [-3.832, 0.0, -0.903], [-6.387, -7.665, -0.903], [-6.387, -5.11, -0.903], [-1.278, -2.555, -0.903], [-3.832, -2.555, -0.903], [-5.11, -2.555, 0.0], [0.0, 0.0, 0.0], [-2.555, -7.665, 0.0], [-2.555, -2.555, 0.0], [-2.555, 0.0, 0.0], [-5.11, -7.665, 0.0], [-5.11, -5.11, 0.0], [-2.555, -5.11, 0.0], [-5.11, -1.278, 0.903], [-2.555, -8.942, 0.903], [-2.555, -6.387, 0.903], [-2.555, -1.278, 0.903], [-5.11, -8.942, 0.903], [-5.11, -6.387, 0.903], [-5.11, -3.832, 0.903], [-2.555, -3.832, 0.903], [-3.832, -3.832, 1.807], [-3.832, -1.278, 1.807], [-6.387, -8.942, 1.807], [-1.278, -3.832, 1.807], [-1.278, -1.278, 1.807], [-3.832, -8.942, 1.807], [-3.832, -6.387, 1.807], [-6.387, -6.387, 1.807], [-3.832, -2.555, 2.71], [-3.832, 0.0, 2.71], [-6.387, -7.665, 2.71], [-1.278, -2.555, 2.71], [-1.278, 0.0, 2.71], [-3.832, -7.665, 2.71], [-3.832, -5.11, 2.71], [-6.387, -5.11, 2.71], [-2.559, -5.105, 3.609], [-2.558, -2.551, 3.614], [-2.557, -0.017, 3.611], [-5.111, -5.108, 3.603], [-5.108, -2.544, 3.612], [0.004, -0.001, 3.613], [-2.55, -7.668, 3.608], [-5.11, -7.669, 3.604], [-5.101, -8.95, 4.496], [-5.113, -3.83, 4.499], [-5.108, -6.389, 4.492], [-2.562, -1.294, 4.528], [-5.105, -1.262, 4.521], [-2.546, -8.94, 4.519], [-2.559, -6.387, 4.51], [-2.564, -3.833, 4.52], [-3.823, -8.925, 5.4], [-1.284, -3.855, 5.397], [-1.276, -1.28, 5.413], [-6.382, -6.389, 5.402], [-3.84, -6.388, 5.407], [-6.369, -8.93, 5.416], [-3.848, -3.847, 5.418], [-3.836, -1.28, 5.457], [-1.3, -0.008, 6.29], [-1.257, -2.554, 6.288], [-6.352, -7.668, 6.318], [-3.87, -5.108, 6.32], [-6.354, -5.107, 6.321], [-3.867, -7.672, 6.323], [-6.324, -10.222, 6.356], [-3.895, -2.558, 6.359], [-5.051, -10.119, 7.055], [-5.171, -2.66, 7.055], [-5.108, -5.166, 7.12], [-5.116, -7.613, 7.12], [-2.554, -6.389, 7.51], [-2.614, -9.138, 7.569], [-2.491, -3.642, 7.572], [-1.278, -1.28, 8.517], [-3.833, -1.28, 8.513], [-4.939, -3.761, 8.816], [-5.28, -9.023, 8.819], [-5.11, -6.392, 8.882], [-7.38, -10.052, 10.528], [-2.841, -2.734, 10.519], [-6.668, -7.559, 10.75], [-3.568, -5.222, 10.754], [-6.171, -4.948, 10.801], [-4.065, -7.832, 10.817], [-2.253, -0.209, 10.922], [-5.412, -2.357, 10.92], [-1.979, -3.796, 12.975], [-3.832, -1.277, 12.996], [-3.132, -8.996, 12.992], [-5.131, -6.378, 12.933], [-4.505, -3.852, 12.949], [-1.272, -1.283, 13.087], [-5.716, -8.925, 12.95], [-2.574, -6.391, 12.954], [-5.286, -2.648, 15.186], [-4.906, -10.163, 15.185], [-6.777, -7.671, 15.207], [-3.48, -5.081, 15.234], [-2.748, -2.577, 15.189], [-7.448, -10.198, 15.24], [-4.205, -7.644, 15.092], [-6.066, -5.109, 15.102]]}}, {"contact_face": "(100)", "contact_strains_percent": [4.6, 4.6], "area_angstrom2": 52.2, "formula": "B68Mg25N68Rh20", "electron_barrier_eV": 3.34, "hole_barrier_eV": 2.44, "interface_energy_J_per_m2": 4.26, "rough_electron_barriers_at_the_semiconductors_upper_and_lower_faces_from_the_field_in_its_middle_eV": [2.18, 4.5], "k_mesh": [4, 4, 1], "largest_force_eV_per_angstrom": 0.216, "relaxation_settled": true, "thickest_mixed_layer_angstrom": 0.0, "contact_atoms": 45, "contact_atoms_over_3.6_angstrom_from_the_semiconductors": 27, "structure_from_the_learned_potential": {"lattice_angstrom": [[5.11, 5.11, 0.0], [-5.11, 5.11, 0.0], [0.396, 2.31, 29.476]], "species": ["Mg", "Mg", "Mg", "Mg", "Mg", "Rh", "Rh", "Rh", "Rh", "Rh", "Mg", "Mg", "Mg", "Mg", "Mg", "B", "B", "B", "B", "N", "N", "N", "N", "N", "N", "N", "N", "B", "B", "B", "B", "B", "B", "B", "B", "N", "N", "N", "N", "N", "N", "N", "N", "B", "B", "B", "B", "B", "B", "B", "B", "N", "N", "N", "N", "N", "N", "N", "N", "B", "B", "B", "B", "B", "B", "B", "B", "N", "N", "N", "N", "N", "N", "N", "N", "B", "B", "B", "B", "B", "B", "B", "B", "N", "N", "N", "N", "N", "N", "N", "N", "B", "B", "B", "B", "B", "B", "B", "B", "N", "N", "N", "N", "N", "N", "N", "N", "B", "B", "B", "B", "B", "B", "B", "B", "N", "N", "N", "N", "N", "N", "N", "N", "B", "B", "B", "B", "B", "B", "B", "B", "N", "N", "N", "N", "N", "N", "N", "N", "B", "B", "B", "B", "B", "B", "B", "B", "N", "N", "N", "N", "Mg", "Mg", "Mg", "Mg", "Mg", "Rh", "Rh", "Rh", "Rh", "Rh", "Mg", "Mg", "Mg", "Mg", "Mg", "Rh", "Rh", "Rh", "Rh", "Rh", "Mg", "Mg", "Mg", "Mg", "Mg", "Rh", "Rh", "Rh", "Rh", "Rh"], "cartesian_positions_angstrom": [[-3.327, 6.628, -11.003], [0.784, 8.701, -11.002], [-0.291, 5.699, -10.989], [2.853, 4.518, -10.99], [-1.271, 2.554, -10.888], [1.8, 6.55, -9.618], [0.763, 3.67, -9.616], [-2.194, 4.833, -9.303], [4.751, 5.379, -9.302], [-1.275, 7.665, -9.048], [1.317, 1.678, -8.203], [1.245, 8.534, -8.191], [-0.088, 5.312, -7.873], [2.644, 4.905, -7.873], [-1.274, 2.552, -7.583], [-2.437, 5.082, -7.182], [4.99, 5.14, -7.181], [-2.158, 7.68, -7.023], [-0.399, 7.651, -7.023], [-2.567, 6.367, -6.376], [0.01, 8.965, -6.375], [2.56, 6.381, -6.361], [-0.009, 3.842, -6.359], [-0.003, 1.192, -6.329], [-2.554, 3.92, -6.33], [-0.009, 6.501, -6.253], [2.566, 3.721, -6.252], [1.329, 6.401, -5.497], [1.228, 3.817, -5.5], [3.77, 6.38, -5.464], [-1.217, 3.84, -5.463], [1.237, 1.272, -5.418], [-3.79, 3.84, -5.416], [3.782, 3.849, -5.355], [-1.222, 6.372, -5.356], [1.278, 5.108, -4.532], [-1.274, 2.554, -4.531], [1.26, 2.536, -4.519], [1.295, 7.686, -4.518], [-3.833, 5.111, -4.513], [3.823, 5.112, -4.501], [-1.268, 5.111, -4.502], [-1.277, 7.665, -4.479], [5.106, 5.112, -3.61], [-0.006, 2.552, -3.626], [-2.543, 2.558, -3.628], [-2.549, 5.108, -3.612], [2.54, 2.556, -3.605], [2.54, 5.112, -3.621], [0.017, 5.109, -3.621], [0.016, 7.663, -3.604], [0.0, 1.278, -2.71], [0.0, 3.832, -2.71], [-2.555, 3.832, -2.71], [-2.555, 6.387, -2.71], [2.555, 3.832, -2.71], [2.555, 6.387, -2.71], [0.0, 6.387, -2.71], [0.0, 8.942, -2.71], [-3.832, 3.832, -1.807], [1.278, 1.278, -1.807], [3.832, 6.387, -1.807], [-1.278, 3.832, -1.807], [-1.278, 6.387, -1.807], [3.832, 3.832, -1.807], [1.278, 3.832, -1.807], [1.278, 6.387, -1.807], [-3.832, 5.11, -0.903], [1.278, 2.555, -0.903], [-1.278, 2.555, -0.903], [-1.278, 5.11, -0.903], [-1.278, 7.665, -0.903], [3.832, 5.11, -0.903], [1.278, 5.11, -0.903], [1.278, 7.665, -0.903], [-2.555, 2.555, 0.0], [-2.555, 5.11, 0.0], [5.11, 5.11, 0.0], [0.0, 2.555, 0.0], [0.0, 5.11, 0.0], [0.0, 7.665, 0.0], [2.555, 2.555, 0.0], [2.555, 5.11, 0.0], [-2.555, 3.832, 0.903], [-2.555, 6.387, 0.903], [0.0, 1.278, 0.903], [0.0, 3.832, 0.903], [0.0, 6.387, 0.903], [0.0, 8.942, 0.903], [2.555, 3.832, 0.903], [2.555, 6.387, 0.903], [3.832, 6.387, 1.807], [-1.278, 3.832, 1.807], [-3.832, 3.832, 1.807], [1.278, 1.278, 1.807], [1.278, 3.832, 1.807], [1.278, 6.387, 1.807], [-1.278, 6.387, 1.807], [3.832, 3.832, 1.807], [-1.278, 2.555, 2.71], [-1.278, 5.11, 2.71], [-3.832, 5.11, 2.71], [1.278, 2.555, 2.71], [1.278, 5.11, 2.71], [1.278, 7.665, 2.71], [-1.278, 7.665, 2.71], [3.832, 5.11, 2.71], [5.111, 5.123, 3.59], [-0.001, 2.558, 3.599], [2.555, 7.66, 3.598], [-2.551, 5.114, 3.593], [2.558, 2.552, 3.591], [2.561, 5.109, 3.599], [-0.009, 5.106, 3.594], [0.001, 7.653, 3.587], [0.005, 8.941, 4.488], [2.565, 3.824, 4.508], [2.566, 6.387, 4.512], [-2.56, 3.836, 4.51], [0.0, 3.834, 4.511], [-2.552, 6.386, 4.514], [0.003, 6.375, 4.518], [0.003, 1.29, 4.527], [-1.239, 8.934, 5.368], [1.253, 8.943, 5.373], [1.304, 6.357, 5.381], [1.267, 3.824, 5.389], [-1.29, 1.31, 5.404], [1.3, 1.311, 5.404], [-1.27, 3.835, 5.405], [-1.291, 6.353, 5.409], [3.862, 5.106, 6.318], [1.263, 7.644, 6.316], [1.306, 5.121, 6.314], [-1.25, 7.662, 6.331], [1.298, 2.547, 6.336], [-3.849, 5.126, 6.336], [-1.301, 2.558, 6.353], [-1.295, 5.109, 6.36], [2.581, 4.69, 6.979], [2.576, 2.975, 7.002], [-2.587, 2.838, 7.098], [0.003, 7.338, 7.096], [-0.016, 0.315, 7.107], [-2.579, 4.811, 7.096], [0.082, 5.081, 7.353], [0.041, 2.606, 7.39], [-0.055, 1.262, 8.141], [0.001, 6.405, 8.143], [-2.679, 3.826, 8.15], [0.15, 3.848, 8.184], [1.992, 3.86, 9.411], [-1.669, 1.8, 9.548], [0.196, 7.789, 9.676], [-0.945, 4.94, 9.566], [-3.988, 5.825, 9.719], [-1.998, 6.99, 11.022], [4.138, 4.745, 11.058], [-2.899, 3.796, 11.053], [1.278, 5.87, 11.122], [0.161, 2.909, 11.175], [0.15, 7.919, 12.574], [-0.9, 4.928, 12.548], [-1.871, 1.788, 12.571], [-3.962, 5.864, 12.564], [2.195, 3.84, 12.608], [0.14, 2.82, 14.038], [4.239, 4.86, 14.061], [-1.899, 6.908, 14.042], [-2.914, 3.842, 14.037], [1.164, 5.881, 14.059], [-1.904, 1.796, 15.533], [2.187, 3.831, 15.544], [-3.936, 5.891, 15.532], [0.154, 7.932, 15.533], [-0.879, 4.861, 15.538], [0.13, 2.82, 17.034], [4.236, 4.866, 17.032], [-1.884, 6.904, 17.038], [-2.901, 3.848, 17.017], [1.147, 5.878, 17.018]]}, "structure_relaxed_in_r2scan": {"lattice_angstrom": [[5.11, 5.11, 0.0], [-5.11, 5.11, 0.0], [0.32, 2.136, 29.457]], "species": ["Mg", "Mg", "Mg", "Mg", "Mg", "Rh", "Rh", "Rh", "Rh", "Rh", "Mg", "Mg", "Mg", "Mg", "Mg", "B", "B", "B", "B", "N", "N", "N", "N", "N", "N", "N", "N", "B", "B", "B", "B", "B", "B", "B", "B", "N", "N", "N", "N", "N", "N", "N", "N", "B", "B", "B", "B", "B", "B", "B", "B", "N", "N", "N", "N", "N", "N", "N", "N", "B", "B", "B", "B", "B", "B", "B", "B", "N", "N", "N", "N", "N", "N", "N", "N", "B", "B", "B", "B", "B", "B", "B", "B", "N", "N", "N", "N", "N", "N", "N", "N", "B", "B", "B", "B", "B", "B", "B", "B", "N", "N", "N", "N", "N", "N", "N", "N", "B", "B", "B", "B", "B", "B", "B", "B", "N", "N", "N", "N", "N", "N", "N", "N", "B", "B", "B", "B", "B", "B", "B", "B", "N", "N", "N", "N", "N", "N", "N", "N", "B", "B", "B", "B", "B", "B", "B", "B", "N", "N", "N", "N", "Mg", "Mg", "Mg", "Mg", "Mg", "Rh", "Rh", "Rh", "Rh", "Rh", "Mg", "Mg", "Mg", "Mg", "Mg", "Rh", "Rh", "Rh", "Rh", "Rh", "Mg", "Mg", "Mg", "Mg", "Mg", "Rh", "Rh", "Rh", "Rh", "Rh"], "cartesian_positions_angstrom": [[-3.323, 6.641, -10.958], [0.768, 8.694, -10.963], [-0.317, 5.744, -10.939], [2.877, 4.49, -10.947], [-1.275, 2.56, -10.851], [1.829, 6.534, -9.621], [0.736, 3.691, -9.623], [-2.211, 4.847, -9.272], [4.761, 5.377, -9.273], [-1.281, 7.668, -8.978], [1.257, 1.723, -8.162], [1.289, 8.5, -8.166], [-0.086, 5.305, -7.858], [2.637, 4.917, -7.856], [-1.281, 2.553, -7.535], [-2.444, 5.094, -7.192], [4.991, 5.128, -7.191], [-2.183, 7.687, -7.019], [-0.378, 7.644, -7.018], [-2.6, 6.379, -6.382], [0.04, 8.952, -6.382], [2.537, 6.379, -6.369], [0.01, 3.84, -6.372], [-0.01, 1.183, -6.342], [-2.551, 3.927, -6.344], [-0.031, 6.503, -6.239], [2.579, 3.717, -6.238], [1.317, 6.411, -5.487], [1.23, 3.808, -5.488], [3.763, 6.371, -5.476], [-1.214, 3.848, -5.476], [1.222, 1.266, -5.415], [-3.785, 3.844, -5.415], [3.783, 3.848, -5.348], [-1.234, 6.373, -5.348], [1.277, 5.109, -4.532], [-1.278, 2.554, -4.537], [1.257, 2.531, -4.518], [1.297, 7.689, -4.518], [-3.833, 5.11, -4.508], [3.823, 5.105, -4.505], [-1.271, 5.115, -4.506], [-1.279, 7.666, -4.475], [5.104, 5.112, -3.611], [-0.011, 2.55, -3.633], [-2.546, 2.561, -3.632], [-2.551, 5.108, -3.611], [2.535, 2.553, -3.607], [2.532, 5.11, -3.624], [0.021, 5.109, -3.626], [0.018, 7.666, -3.608], [0.0, 1.278, -2.71], [0.0, 3.832, -2.71], [-2.555, 3.832, -2.71], [-2.555, 6.387, -2.71], [2.555, 3.832, -2.71], [2.555, 6.387, -2.71], [0.0, 6.387, -2.71], [0.0, 8.942, -2.71], [-3.832, 3.832, -1.807], [1.278, 1.278, -1.807], [3.832, 6.387, -1.807], [-1.278, 3.832, -1.807], [-1.278, 6.387, -1.807], [3.832, 3.832, -1.807], [1.278, 3.832, -1.807], [1.278, 6.387, -1.807], [-3.832, 5.11, -0.903], [1.278, 2.555, -0.903], [-1.278, 2.555, -0.903], [-1.278, 5.11, -0.903], [-1.278, 7.665, -0.903], [3.832, 5.11, -0.903], [1.278, 5.11, -0.903], [1.278, 7.665, -0.903], [-2.555, 2.555, 0.0], [-2.555, 5.11, 0.0], [5.11, 5.11, 0.0], [0.0, 2.555, 0.0], [0.0, 5.11, 0.0], [0.0, 7.665, 0.0], [2.555, 2.555, 0.0], [2.555, 5.11, 0.0], [-2.555, 3.832, 0.903], [-2.555, 6.387, 0.903], [0.0, 1.278, 0.903], [0.0, 3.832, 0.903], [0.0, 6.387, 0.903], [0.0, 8.942, 0.903], [2.555, 3.832, 0.903], [2.555, 6.387, 0.903], [3.832, 6.387, 1.807], [-1.278, 3.832, 1.807], [-3.832, 3.832, 1.807], [1.278, 1.278, 1.807], [1.278, 3.832, 1.807], [1.278, 6.387, 1.807], [-1.278, 6.387, 1.807], [3.832, 3.832, 1.807], [-1.278, 2.555, 2.71], [-1.278, 5.11, 2.71], [-3.832, 5.11, 2.71], [1.278, 2.555, 2.71], [1.278, 5.11, 2.71], [1.278, 7.665, 2.71], [-1.278, 7.665, 2.71], [3.832, 5.11, 2.71], [5.112, 5.123, 3.601], [-0.003, 2.554, 3.607], [2.554, 7.66, 3.607], [-2.557, 5.107, 3.604], [2.559, 2.561, 3.604], [2.558, 5.112, 3.604], [-0.003, 5.102, 3.606], [0.001, 7.652, 3.6], [0.008, 8.941, 4.493], [2.565, 3.842, 4.507], [2.553, 6.386, 4.523], [-2.566, 3.827, 4.513], [-0.009, 3.825, 4.516], [-2.548, 6.389, 4.513], [-0.006, 6.37, 4.521], [-0.001, 1.291, 4.531], [-1.236, 8.965, 5.381], [1.252, 8.935, 5.385], [1.29, 6.349, 5.423], [1.258, 3.852, 5.407], [-1.295, 1.308, 5.438], [1.3, 1.309, 5.408], [-1.275, 3.823, 5.424], [-1.294, 6.343, 5.422], [3.865, 5.09, 6.326], [1.254, 7.648, 6.331], [1.293, 5.101, 6.322], [-1.264, 7.675, 6.324], [1.3, 2.554, 6.328], [-3.85, 5.128, 6.318], [-1.305, 2.564, 6.358], [-1.308, 5.091, 6.341], [2.584, 4.743, 7.157], [2.568, 3.034, 6.946], [-2.588, 2.799, 7.145], [-0.024, 7.339, 7.103], [-0.012, 0.309, 7.101], [-2.581, 4.826, 7.095], [0.102, 5.07, 7.377], [0.059, 2.598, 7.417], [-0.01, 1.249, 8.139], [-0.06, 6.399, 8.127], [-2.716, 3.856, 8.137], [0.155, 3.832, 8.211], [1.917, 3.768, 9.476], [-1.755, 1.417, 9.478], [0.06, 7.606, 9.773], [-1.079, 4.786, 9.548], [-4.042, 5.648, 9.743], [-2.087, 6.813, 11.143], [4.073, 4.557, 11.141], [-2.984, 3.591, 11.166], [1.171, 5.713, 11.231], [0.037, 2.723, 11.2], [0.056, 7.752, 12.659], [-0.99, 4.763, 12.584], [-1.94, 1.591, 12.606], [-4.069, 5.683, 12.612], [2.096, 3.667, 12.655], [0.049, 2.659, 14.044], [4.14, 4.686, 14.134], [-1.994, 6.74, 14.111], [-2.988, 3.678, 14.079], [1.088, 5.708, 14.101], [-1.981, 1.642, 15.562], [2.086, 3.669, 15.583], [-4.024, 5.722, 15.566], [0.079, 7.759, 15.573], [-0.954, 4.695, 15.574], [0.059, 2.658, 17.053], [4.149, 4.695, 17.043], [-1.971, 6.736, 17.067], [-2.978, 3.665, 17.037], [1.071, 5.736, 17.045]]}}, {"contact_face": "(110)", "contact_strains_percent": [1.3, -4.5], "area_angstrom2": 39.2, "formula": "B51Mg18N51Rh18", "electron_barrier_eV": 3.6, "hole_barrier_eV": 2.18, "interface_energy_J_per_m2": 4.28, "rough_electron_barriers_at_the_semiconductors_upper_and_lower_faces_from_the_field_in_its_middle_eV": [2.51, 4.69], "k_mesh": [6, 4, 1], "largest_force_eV_per_angstrom": 0.29, "relaxation_settled": true, "thickest_mixed_layer_angstrom": 0.0, "contact_atoms": 36, "contact_atoms_over_3.6_angstrom_from_the_semiconductors": 24, "structure_from_the_learned_potential": {"lattice_angstrom": [[5.11, 0.0, 0.0], [0.0, 7.665, 0.0], [-0.186, -3.213, 29.425]], "species": ["Mg", "Mg", "Rh", "Mg", "Rh", "Rh", "Rh", "Rh", "Rh", "Mg", "Mg", "Mg", "B", "B", "B", "N", "N", "N", "N", "N", "N", "B", "B", "B", "B", "B", "B", "N", "N", "N", "N", "N", "N", "B", "B", "B", "B", "B", "B", "N", "N", "N", "N", "N", "N", "B", "B", "B", "B", "B", "B", "N", "N", "N", "N", "N", "N", "B", "B", "B", "B", "B", "B", "N", "N", "N", "N", "N", "N", "B", "B", "B", "B", "B", "B", "N", "N", "N", "N", "N", "N", "B", "B", "B", "B", "B", "B", "N", "N", "N", "N", "N", "N", "B", "B", "B", "B", "B", "B", "N", "N", "N", "N", "N", "N", "B", "B", "B", "B", "B", "B", "N", "N", "N", "Rh", "Rh", "Mg", "Rh", "Mg", "Mg", "Rh", "Mg", "Mg", "Rh", "Mg", "Rh", "Mg", "Mg", "Mg", "Rh", "Rh", "Rh", "Mg", "Mg", "Mg", "Rh", "Rh", "Rh"], "cartesian_positions_angstrom": [[3.292, 3.73, -11.173], [1.379, 6.3, -11.132], [2.395, 1.018, -11.079], [4.922, 1.361, -11.119], [0.71, 3.814, -10.86], [3.945, 6.406, -10.703], [2.459, 5.045, -9.077], [0.431, 0.065, -9.06], [2.138, 2.464, -9.068], [5.085, 5.258, -8.011], [2.796, 7.629, -7.994], [4.893, 2.451, -7.936], [2.547, 5.104, -7.093], [2.461, 2.556, -7.097], [0.083, 0.014, -7.053], [5.073, 3.845, -6.36], [2.532, 3.832, -6.332], [2.574, 6.31, -6.297], [2.566, 1.356, -6.292], [0.016, 6.454, -6.283], [0.001, 1.226, -6.268], [1.176, 3.832, -5.462], [3.888, 3.83, -5.451], [1.29, 6.382, -5.425], [3.849, 6.383, -5.421], [1.281, 1.284, -5.422], [3.838, 1.286, -5.418], [1.262, 5.106, -4.516], [1.263, 2.558, -4.51], [3.841, 5.107, -4.507], [1.303, 7.664, -4.507], [3.838, 2.558, -4.502], [3.822, 7.667, -4.503], [2.561, -0.001, -3.605], [2.553, 2.561, -3.62], [2.552, 5.106, -3.623], [5.116, -0.001, -3.617], [5.108, 2.557, -3.611], [5.109, 5.108, -3.612], [2.555, 1.278, -2.71], [2.555, 3.832, -2.71], [2.555, 6.387, -2.71], [5.11, 1.278, -2.71], [5.11, 3.832, -2.71], [5.11, 6.387, -2.71], [3.832, 6.387, -1.807], [3.832, 1.278, -1.807], [3.832, 3.832, -1.807], [1.278, 6.387, -1.807], [1.278, 1.278, -1.807], [1.278, 3.832, -1.807], [3.832, 7.665, -0.903], [3.832, 2.555, -0.903], [3.832, 5.11, -0.903], [1.278, 7.665, -0.903], [1.278, 2.555, -0.903], [1.278, 5.11, -0.903], [0.0, 5.11, 0.0], [0.0, 0.0, 0.0], [0.0, 2.555, 0.0], [2.555, 5.11, 0.0], [2.555, 0.0, 0.0], [2.555, 2.555, 0.0], [0.0, 6.387, 0.903], [0.0, 1.278, 0.903], [0.0, 3.832, 0.903], [2.555, 6.387, 0.903], [2.555, 1.278, 0.903], [2.555, 3.832, 0.903], [1.278, 3.832, 1.807], [1.278, 6.387, 1.807], [1.278, 1.278, 1.807], [3.832, 3.832, 1.807], [3.832, 6.387, 1.807], [3.832, 1.278, 1.807], [1.278, 5.11, 2.71], [1.278, 7.665, 2.71], [1.278, 2.555, 2.71], [3.832, 5.11, 2.71], [3.832, 7.665, 2.71], [3.832, 2.555, 2.71], [2.56, 2.55, 3.6], [2.559, 5.118, 3.595], [2.562, -0.001, 3.596], [-0.004, 2.559, 3.603], [-0.003, 5.111, 3.601], [-0.004, -0.004, 3.597], [2.558, 3.833, 4.505], [2.564, 6.395, 4.509], [5.1, 3.839, 4.515], [2.56, 1.27, 4.516], [5.102, 1.272, 4.513], [5.109, 6.388, 4.516], [1.284, 3.848, 5.369], [1.29, 6.391, 5.378], [1.27, 1.256, 5.376], [3.817, 3.849, 5.397], [3.84, 1.25, 5.406], [3.832, 6.39, 5.408], [1.298, 5.096, 6.285], [1.291, 0.008, 6.298], [1.264, 2.559, 6.299], [3.814, 2.542, 6.333], [3.82, 5.115, 6.343], [3.846, -0.002, 6.374], [2.518, 2.315, 7.091], [5.101, 2.773, 7.127], [2.543, 5.272, 7.153], [0.053, 7.498, 7.167], [0.024, 5.094, 7.244], [2.533, 0.026, 7.284], [0.184, 6.377, 8.054], [0.046, 3.82, 8.07], [2.418, 1.348, 8.111], [2.091, 6.05, 8.939], [0.576, 0.597, 9.349], [1.354, 3.209, 9.564], [3.857, 3.041, 9.548], [4.583, 5.532, 9.706], [3.173, 0.545, 9.762], [2.176, 1.866, 11.74], [1.338, 6.942, 11.737], [2.981, 4.384, 11.76], [0.435, 4.366, 11.779], [4.751, 1.817, 11.768], [3.905, 6.926, 11.783], [4.726, 5.638, 13.964], [1.314, 3.095, 13.977], [2.997, 0.558, 13.957], [2.167, 5.66, 13.95], [3.87, 3.077, 13.969], [0.446, 0.537, 13.982], [3.056, 4.326, 16.149], [4.695, 1.838, 16.224], [1.317, 6.954, 16.201], [0.488, 4.412, 16.159], [2.137, 1.819, 16.171], [3.87, 6.917, 16.119]]}, "structure_relaxed_in_r2scan": {"lattice_angstrom": [[5.11, 0.0, 0.0], [0.0, 7.665, 0.0], [0.204, -3.092, 29.501]], "species": ["Mg", "Mg", "Rh", "Mg", "Rh", "Rh", "Rh", "Rh", "Rh", "Mg", "Mg", "Mg", "B", "B", "B", "N", "N", "N", "N", "N", "N", "B", "B", "B", "B", "B", "B", "N", "N", "N", "N", "N", "N", "B", "B", "B", "B", "B", "B", "N", "N", "N", "N", "N", "N", "B", "B", "B", "B", "B", "B", "N", "N", "N", "N", "N", "N", "B", "B", "B", "B", "B", "B", "N", "N", "N", "N", "N", "N", "B", "B", "B", "B", "B", "B", "N", "N", "N", "N", "N", "N", "B", "B", "B", "B", "B", "B", "N", "N", "N", "N", "N", "N", "B", "B", "B", "B", "B", "B", "N", "N", "N", "N", "N", "N", "B", "B", "B", "B", "B", "B", "N", "N", "N", "Rh", "Rh", "Mg", "Rh", "Mg", "Mg", "Rh", "Mg", "Mg", "Rh", "Mg", "Rh", "Mg", "Mg", "Mg", "Rh", "Rh", "Rh", "Mg", "Mg", "Mg", "Rh", "Rh", "Rh"], "cartesian_positions_angstrom": [[3.023, 3.878, -11.278], [0.886, 6.179, -11.133], [1.793, 1.09, -11.104], [4.329, 1.297, -11.148], [0.469, 3.516, -10.529], [3.459, 6.518, -10.653], [2.214, 5.02, -9.05], [0.206, 0.068, -9.075], [2.664, 2.458, -9.09], [4.897, 5.248, -8.007], [2.66, 7.626, -7.966], [5.182, 2.483, -7.937], [2.469, 5.102, -7.089], [2.615, 2.551, -7.103], [0.036, 0.003, -7.057], [5.101, 3.842, -6.348], [2.544, 3.825, -6.344], [2.552, 6.304, -6.313], [2.576, 1.352, -6.316], [-0.012, 6.451, -6.294], [0.017, 1.217, -6.284], [1.204, 3.833, -5.452], [3.897, 3.839, -5.449], [1.273, 6.387, -5.425], [3.826, 6.385, -5.417], [1.294, 1.286, -5.422], [3.84, 1.278, -5.418], [1.264, 5.112, -4.521], [1.273, 2.564, -4.515], [3.838, 5.109, -4.513], [1.298, 7.667, -4.509], [3.844, 2.56, -4.516], [3.815, 7.665, -4.508], [2.556, 0.0, -3.612], [2.558, 2.56, -3.626], [2.55, 5.106, -3.628], [5.109, -0.0, -3.625], [5.111, 2.556, -3.62], [5.112, 5.109, -3.619], [2.555, 1.278, -2.71], [2.555, 3.832, -2.71], [2.555, 6.387, -2.71], [5.11, 1.278, -2.71], [5.11, 3.832, -2.71], [5.11, 6.387, -2.71], [3.832, 6.387, -1.807], [3.832, 1.278, -1.807], [3.832, 3.832, -1.807], [1.278, 6.387, -1.807], [1.278, 1.278, -1.807], [1.278, 3.832, -1.807], [3.832, 7.665, -0.903], [3.832, 2.555, -0.903], [3.832, 5.11, -0.903], [1.278, 7.665, -0.903], [1.278, 2.555, -0.903], [1.278, 5.11, -0.903], [0.0, 5.11, 0.0], [0.0, 0.0, 0.0], [0.0, 2.555, 0.0], [2.555, 5.11, 0.0], [2.555, 0.0, 0.0], [2.555, 2.555, 0.0], [0.0, 6.387, 0.903], [0.0, 1.278, 0.903], [0.0, 3.832, 0.903], [2.555, 6.387, 0.903], [2.555, 1.278, 0.903], [2.555, 3.832, 0.903], [1.278, 3.832, 1.807], [1.278, 6.387, 1.807], [1.278, 1.278, 1.807], [3.832, 3.832, 1.807], [3.832, 6.387, 1.807], [3.832, 1.278, 1.807], [1.278, 5.11, 2.71], [1.278, 7.665, 2.71], [1.278, 2.555, 2.71], [3.832, 5.11, 2.71], [3.832, 7.665, 2.71], [3.832, 2.555, 2.71], [2.56, 2.559, 3.607], [2.56, 5.116, 3.607], [2.558, 0.007, 3.602], [-0.006, 2.566, 3.608], [-0.006, 5.116, 3.611], [-0.003, 0.001, 3.607], [2.558, 3.833, 4.516], [2.564, 6.4, 4.512], [5.108, 3.841, 4.525], [2.562, 1.278, 4.513], [5.106, 1.283, 4.515], [5.108, 6.39, 4.524], [1.285, 3.856, 5.398], [1.285, 6.399, 5.397], [1.276, 1.27, 5.386], [3.821, 3.857, 5.423], [3.84, 1.268, 5.418], [3.832, 6.402, 5.427], [1.298, 5.107, 6.298], [1.296, 0.022, 6.293], [1.266, 2.575, 6.297], [3.824, 2.551, 6.346], [3.818, 5.131, 6.354], [3.84, 0.014, 6.365], [2.518, 2.343, 7.076], [5.122, 2.68, 7.229], [2.538, 5.3, 7.181], [0.053, 7.565, 7.177], [0.027, 5.12, 7.264], [2.534, 0.047, 7.284], [0.176, 6.428, 8.051], [0.058, 3.842, 8.065], [2.401, 1.379, 8.089], [2.082, 6.165, 8.94], [0.576, 0.901, 9.204], [1.385, 3.446, 9.588], [3.895, 3.255, 9.591], [4.578, 5.774, 9.769], [3.157, 0.743, 9.794], [2.182, 2.07, 11.785], [1.319, 7.136, 11.754], [2.972, 4.592, 11.8], [0.434, 4.567, 11.818], [4.755, 2.013, 11.798], [3.886, 7.137, 11.837], [4.689, 5.806, 14.005], [1.267, 3.281, 14.015], [2.977, 0.744, 13.99], [2.126, 5.853, 14.006], [3.822, 3.274, 13.999], [0.433, 0.697, 14.014], [2.979, 4.49, 16.232], [4.68, 2.016, 16.184], [1.245, 7.137, 16.288], [0.419, 4.569, 16.218], [2.12, 1.988, 16.208], [3.8, 7.072, 16.139]]}}], "notes_on_the_results": {"notes": ["the search could add or remove atoms at the chemical potentials given, as if from a reservoir, and the interface energy includes what that gained; had the two crystals been their only source, with pure elements left over, the same cells would give 4.29 J/m², or less if those elements reacted in turn"]}, "run_times": ["structure search with the learned potential PET-MAD, 3 runs (138 to 191 atoms): 662 to 1,333 s each on 16 vCPUs (AMD EPYC).", "r²SCAN relaxation in our DFT code, 3 runs (138 to 191 atoms): 385 to 946 s each on 16 vCPUs (Intel Xeon).", "r²SCAN single point in our DFT code (191 atoms): 1,617 s on 16 vCPUs (Intel Xeon).", "r²SCAN single point in our DFT code, 2 runs (138 to 181 atoms): 108 to 187 s each on 16 vCPUs (Intel Xeon)."]}